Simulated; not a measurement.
{"material": "amorphous Bi₅₈Hf₂₄Ta₁₈ oxide", "nominal_atomic_percent": {"Bi": 20.71, "Hf": 8.57, "O": 64.29, "Ta": 6.43}, "how_its_cells_were_made": "The learned potential PET-MAD-S 1.6 cooled 6 melts of about 100 atoms (starting temperature 3600 to 4500 K) at 80 to 98 K/ps, with its pressure corrected to DFT's, to 45% of their starting temperature, and then to 300 K in a few ps. VASP, in r²SCAN+rVV10 without spin, then relaxed each glass's atoms and volume at 0 K. Springs kept the hot anions from pairing. So fast a quench leaves more disorder than a real glass has, and the composition may really crystallise or unmix.", "cell": "Number 4 of 6. One cell's values scatter about the glass's.", "atoms_in_the_cell": {"Bi": 21, "Hf": 8, "O": 65, "Ta": 7}, "structure": {"method": "A learned potential's quench, last relaxed in r²SCAN+rVV10 by our DFT code.", "cubic_cell_side_angstrom": 11.547, "positions_angstrom": {"Bi": [[10.86, 3.83, 8.38], [5.75, 0.73, 11.03], [9.81, 6.02, 11.17], [1.15, 9.64, 0.62], [9.77, 3.0, 3.09], [6.15, 4.44, 11.11], [10.75, 9.25, 9.31], [4.42, 7.64, 0.8], [7.98, 0.29, 4.49], [10.33, 0.44, 7.23], [5.1, 3.99, 7.94], [3.45, 4.65, 2.89], [10.48, 1.2, 11.14], [5.54, 7.12, 5.55], [2.41, 9.55, 7.27], [7.5, 5.91, 2.43], [4.02, 1.75, 5.45], [10.95, 6.88, 6.12], [2.18, 1.73, 8.66], [10.14, 9.21, 3.32], [1.45, 4.41, 11.17]], "Hf": [[5.94, 2.56, 2.35], [0.69, 3.05, 5.21], [5.5, 8.68, 9.23], [1.34, 0.31, 3.56], [6.99, 3.72, 5.14], [6.02, 0.18, 7.81], [8.25, 9.38, 6.91], [2.54, 5.7, 5.98]], "O": [[5.56, 4.94, 1.53], [11.22, 7.84, 1.85], [1.14, 6.67, 4.13], [9.34, 9.93, 5.36], [0.28, 10.82, 2.08], [4.17, 9.02, 4.12], [5.88, 0.51, 2.19], [7.61, 11.09, 11.48], [9.04, 8.66, 11.09], [8.25, 9.11, 2.25], [0.1, 2.37, 6.99], [7.58, 3.85, 2.95], [6.68, 5.69, 4.5], [2.8, 11.18, 0.62], [2.66, 5.82, 8.01], [9.71, 5.36, 2.05], [10.87, 4.12, 10.93], [7.68, 0.12, 6.56], [11.22, 10.84, 10.78], [2.45, 3.98, 4.74], [5.35, 10.7, 9.52], [0.97, 1.74, 11.18], [3.44, 2.01, 10.38], [11.22, 1.54, 4.12], [2.53, 8.36, 2.02], [3.66, 6.45, 4.11], [0.27, 10.55, 7.75], [1.5, 8.48, 8.82], [6.58, 7.02, 8.65], [1.03, 5.43, 1.6], [1.67, 1.81, 2.24], [8.95, 5.52, 9.28], [7.61, 7.55, 6.22], [3.41, 11.51, 3.44], [6.33, 10.51, 4.44], [6.32, 1.62, 9.19], [4.56, 5.29, 6.32], [5.01, 3.64, 3.86], [9.19, 10.47, 8.43], [11.21, 4.32, 3.89], [2.36, 7.79, 5.98], [1.31, 3.59, 9.1], [7.85, 5.43, 0.22], [3.29, 2.9, 7.25], [6.38, 9.63, 7.6], [4.26, 0.23, 6.99], [10.35, 1.67, 9.1], [5.46, 9.46, 1.62], [1.85, 1.3, 5.29], [0.66, 4.95, 6.38], [4.1, 2.48, 1.4], [10.05, 7.17, 4.16], [5.9, 2.59, 6.57], [9.54, 5.48, 6.58], [3.85, 5.93, 10.6], [1.37, 9.77, 4.32], [3.97, 8.13, 8.13], [6.8, 2.62, 0.46], [1.1, 6.34, 10.32], [7.12, 4.75, 7.05], [6.31, 8.22, 11.13], [8.87, 2.94, 5.03], [6.56, 1.84, 4.23], [3.66, 8.51, 10.62], [9.43, 7.9, 7.82]], "Ta": [[2.63, 1.47, 0.62], [5.03, 10.59, 3.09], [2.45, 8.26, 3.94], [11.35, 6.15, 2.76], [2.7, 6.98, 9.45], [7.63, 9.33, 0.47], [8.11, 6.26, 7.74]]}}, "density": {"method": "The volume that VASP's r²SCAN+rVV10 gave after the learned potential's quench.", "known_error": "It was 4% from the measured density (root mean square) in 45 oxide glasses and dense films.", "g_per_cm3": 8.76}, "thermal_conductivity": {"method": "Calculated by the harmonic theory of Allen and Feldman, in r²SCAN+rVV10 without spin, by our plane-wave PAW DFT code. That relaxed the cell's atoms again at its volume, to 0.003 eV/Å, and found its force constants by perturbation theory, at 500 eV and Γ. They were interpolated to 4×4×4 wavevectors, with the long-ranged forces of the Born charges. A mode's diffusivity sums its couplings to the others by the heat flux, and we gave that sum's delta function a Gaussian's standard deviation of 0.91 meV, which is four spacings of the lower half of the modes. The modes have Bose–Einstein statistics, and the structure is frozen at every temperature. Anharmonicity, the long free paths of sound waves, any electrons' heat and a film's interfaces are left out.", "known_error": "It usually reads low, and it failed its check on films. For about 55 bulk oxide glasses at room temperature, it gave a median 0.8 of the measured value, and 0.65 to 1.1 for eight in ten. About a quarter of those were measured as diffusivities, which we multiplied by our own heat capacities. For 19 oxide and nitride films the median was 0.8 too, but that range was 0.5 to 1.6, and it predicted the changes between one laboratory's films no better than assuming none. In–Zn and In–Ga–Zn oxides read 0.45 to 0.75, and no oxide of Hf or Zr could be checked. Other temperatures are nearly unchecked, and the cold values can be much lower still, as Si₃N₄'s was at 100 K.", "at_300_k_w_per_m_k": 0.583, "along_x_y_and_z_at_300_k_w_per_m_k": [0.606, 0.558, 0.587], "by_temperature_w_per_m_k": {"100 K": 0.306, "150 K": 0.409, "200 K": 0.487, "250 K": 0.543, "300 K": 0.583, "400 K": 0.633, "500 K": 0.661, "600 K": 0.677}}, "dielectric_response": {"method": "Perturbation theory in r²SCAN+rVV10 by our DFT code, on a shifted 2×2×2 mesh, with the ions' part from the harmonic modes at Γ. One soft mode can dominate that part in a cell.", "known_error": "These weren't themselves checked against measurements. In 356 oxide cells both constants were a median 2% above those of a method in VASP, whose static constant erred by about 25% against measured oxides. That one was 1.6 to 1.8 times too high for five of nine films with much La or Zr, and only 0.4 to 0.6 of the four highest measured constants, those of Nb₂O₅, SrTa₂O₆, LaLuO₃ and a bismuth borate.", "electronic_dielectric_constant": 4.93, "static_dielectric_constant": 23.5, "mean_born_charges_e": {"Bi": 4.1, "Hf": 5.02, "O": -2.59, "Ta": 6.04}}, "run_times": ["r²SCAN+rVV10 relaxation, perturbation theory with a field and Allen–Feldman sums in our DFT code (101 atoms): 766 s on 16 vCPUs (AMD EPYC)."]}